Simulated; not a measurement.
{"formula": "Sr3Ir4Ge4", "space_group": "Immm", "property": "optical response and colour of a metal", "method": {"name": "r²SCAN", "program": "dft", "known_error": "In our tests on 21 metals, its reflectance near 633 nm missed the measured one by 4 percentage points in the median, but by 19 to 28 in copper, TiN and AuAl₂, and in an earlier test by 38 in VN."}, "notes": ["The spectrum is that of independent particles, without local fields or spin–orbit coupling. The free electrons' damping isn't calculated, but taken as 0.1 eV. The transitions between bands are smeared by 0.1 eV, and their lifetimes, which would smooth peaks and dips, are left out.", "A reflectance is a flat surface's at normal incidence, and the colour is that of its mirror reflection in daylight. They and ε are means over polarisations. The film is free-standing and has that mean ε, and the sunlight is AM1.5G. The sphere is far smaller than the wavelength, and a value for a range is a mean over photon energy.", "The lowest plasmon is taken as the first energy at which ε₁ rises through zero with an ε₂ under 2, or under 5 if that zero is sharp. The strongest peak of energy loss can lie far higher. Over 8 eV ε₁ often grazes zero, so the plasmon can be many eV wide, and another zero could have counted. Its energy hasn't been tested against measurement."], "structure": {"cell": {"a": 4.147, "b": 4.39, "c": 25.332}, "sites": [["Sr", "2a", 0, 0, 0], ["Sr", "4j", 0.5, 0, 0.146], ["Ir", "4i", 0, 0, 0.2492], ["Ir", "4j", 0.5, 0, 0.3994], ["Ge", "4i", 0, 0, 0.4487], ["Ge", "4j", 0.5, 0, 0.3011]], "relaxed_in": "r²SCAN", "starting_structure": "a calculated one from the Alexandria database"}, "values": {"unscreened_plasma_energy_of_free_electrons_eV": 3.02, "least_unscreened_plasma_energy_over_polarisations_eV": 2.16, "polarisation_of_plasmon_and_onset": "along a", "lowest_plasmon_eV": 14.5, "interband_onset_eV": null, "reflectance_percent": {"450 nm": 48, "550 nm": 53, "633 nm": 54, "650 nm": 53}, "permittivity_at_633_nm": {"ε1": -0.35, "ε2": 18}, "interband_ε2": {"0.5 eV": 53, "0.75 eV": 39, "1 eV": 26, "1.25 eV": 22, "1.5 eV": 21, "2 eV": 18, "3 eV": 9.8, "5 eV": 4.9}, "plasmonic_quality_−ε1/ε2_at_633_nm": 0.02, "colour_CIELAB": {"L*": 78, "a*": -1, "b*": 5, "C*": 5}, "sunlight_absorbed_by_an_opaque_piece_percent": 46, "daylight_through_a_10_nm_film_percent": 28, "width_of_hyperbolic_range_eV": 0.0, "absorption_of_a_small_sphere_in_water_um2_per_um3": {"400 to 700 nm": 19, "700 to 1350 nm": 5.3}, "mean_interband_ε2_from_800_to_2500_nm": 30}, "ground_state": {"method": "r²SCAN", "program": "dft", "energy_above_hull_meV_per_atom": 51, "magnetic_order": "none"}, "notes_on_the_results": {"notes": ["The free electrons' plasma energy is 3.02 eV (4.2 along a, 2.2 along b and 2.2 along c). The plasmon is given for light polarised along a, where the crystal conducts best. That polarisation's ε₁ first rises through zero at 1.19 eV, but with an ε₂ of 21 that is too damped to count as a plasmon. The lowest zero that is sharp, or has little loss, is the plasmon at 14.50 eV.", "For light polarised along a, the ε₂ of the transitions between bands is already over 1 at 0.3 eV, the lowest energy that is looked at, so no onset is given. A clear window, in which it stays under 1 just above the plasmon, is looked for only where the plasmon lies under 5 eV.", "At 633 nm, by axis, ε is −0.26 + 24i along a, 7.9 + 13i along b and −8.7 + 18i along c. Depending on the polarisation, it reflects 57% along a, 41% along b and 63% along c, a contrast of 22 points.", "The absorption of a small sphere of it in water has no strong, clear peak between 0.5 and 5 eV, but rises to 68 μm² per μm³ by 5 eV. The sphere's plasmon needs ε₁ near −3.5 and a small ε₂.", "From 0.3 eV, the lowest energy that is looked at, to 6.06 eV, ε₁ is negative for one polarisation and positive for another, and that is the widest of several such stretches. But to count as hyperbolic it has to be larger in size than ε₂ in both, and no such range is 0.05 eV wide. Within that stretch it comes nearest at 0.33 eV, where ε is −151 + 132i along a, −16 + 25i along b and 61 + 75i along c.", "The remaining notes are on the crystal's structure and ground state.", "The crystal lies 51 meV per atom above another structure of this formula, one built by analogy with a form of Sr₃Ir₄Sn₄, in space group I-43m."]}, "run_times": {"this_property": ["r²SCAN single point with independent-particle optics (11 atoms, 288 k-points, 181 bands, k·p interpolation between the k-points): 3.4 min on 4 vCPUs (AMD EPYC)."]}}